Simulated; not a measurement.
{"material": "amorphous Nb₆₇La₃₃ oxide", "nominal_atomic_percent": {"La": 10.41, "Nb": 21.14, "O": 68.45}, "how_its_cells_were_made": "The learned potential PET-MAD-S 1.6 cooled 6 melts of about 102 atoms (starting temperature 3300 to 4100 K) at 74 to 89 K/ps, with its pressure corrected to DFT's, to 45% of their starting temperature, and then to 300 K in a few ps. VASP, in r²SCAN+rVV10 without spin, then relaxed each glass's atoms and volume at 0 K. Springs kept the hot anions from pairing. So fast a quench leaves more disorder than a real glass has, and the composition may really crystallise or unmix.", "cell": "Number 1 of 6. One cell's values scatter about the glass's.", "atoms_in_the_cell": {"La": 11, "Nb": 21, "O": 69}, "structure": {"method": "A learned potential's quench, last relaxed in r²SCAN+rVV10 by our DFT code.", "cubic_cell_side_angstrom": 11.324, "positions_angstrom": {"La": [[1.08, 9.28, 7.02], [11.04, 2.57, 2.96], [3.22, 4.85, 8.48], [8.02, 5.22, 2.5], [7.73, 10.42, 7.7], [0.17, 1.99, 8.81], [6.89, 6.07, 6.88], [1.21, 9.19, 1.81], [5.91, 9.75, 4.0], [2.4, 6.66, 4.47], [4.31, 0.96, 7.38]], "Nb": [[2.16, 1.05, 0.82], [6.4, 2.21, 1.71], [9.85, 8.3, 4.9], [9.11, 8.63, 1.89], [8.45, 11.28, 11.26], [5.35, 3.82, 4.88], [0.09, 5.58, 1.45], [11.28, 6.13, 9.13], [7.68, 2.68, 7.53], [10.1, 4.93, 5.84], [4.56, 8.43, 7.08], [4.7, 8.01, 1.43], [3.12, 3.78, 2.63], [2.64, 0.45, 4.6], [5.29, 5.07, 11.11], [7.8, 1.27, 4.34], [1.83, 3.3, 5.83], [10.91, 9.77, 9.97], [2.86, 8.0, 10.11], [7.96, 7.53, 9.99], [4.93, 10.81, 11.03]], "O": [[8.56, 10.55, 1.61], [9.75, 9.52, 6.23], [1.4, 9.15, 10.58], [5.11, 1.19, 0.74], [10.12, 0.39, 10.52], [6.53, 1.25, 7.98], [1.35, 4.09, 1.56], [6.56, 3.98, 0.9], [2.7, 1.88, 2.52], [6.75, 10.87, 10.38], [3.06, 8.38, 5.96], [1.67, 4.14, 3.97], [5.05, 2.88, 3.02], [7.48, 11.04, 5.37], [9.61, 1.29, 4.27], [5.78, 6.5, 1.42], [6.63, 5.1, 4.56], [3.56, 2.5, 5.26], [4.47, 0.09, 4.8], [4.04, 4.96, 3.91], [5.58, 9.67, 1.6], [0.56, 0.54, 1.48], [0.27, 7.72, 5.28], [10.52, 9.11, 3.23], [2.88, 7.8, 0.81], [10.97, 8.33, 8.79], [4.1, 0.2, 9.64], [0.52, 4.4, 9.22], [7.79, 2.9, 3.01], [2.27, 5.08, 6.31], [8.54, 4.11, 6.28], [4.12, 8.06, 3.19], [7.37, 8.07, 8.28], [8.98, 6.68, 5.49], [4.76, 6.76, 7.86], [3.16, 9.01, 8.53], [1.12, 1.72, 4.76], [10.29, 4.76, 4.02], [2.0, 10.35, 3.68], [7.85, 8.17, 0.47], [5.4, 10.13, 7.38], [1.78, 6.83, 8.88], [10.02, 4.26, 1.48], [7.85, 1.62, 0.46], [9.74, 6.81, 1.89], [8.11, 8.42, 3.52], [5.11, 4.26, 6.66], [9.22, 1.74, 7.94], [2.3, 2.64, 7.61], [3.89, 4.48, 1.12], [6.66, 6.22, 10.22], [10.79, 6.01, 7.32], [6.74, 2.41, 5.56], [4.63, 8.86, 10.7], [0.37, 6.37, 11.14], [3.89, 6.27, 10.39], [4.86, 3.84, 9.87], [8.9, 9.59, 9.81], [7.38, 4.07, 8.58], [0.37, 10.9, 8.65], [10.52, 9.2, 0.54], [11.25, 3.48, 6.39], [5.88, 8.0, 5.77], [2.31, 11.25, 6.38], [9.39, 6.39, 9.75], [1.03, 6.77, 2.6], [6.73, 0.6, 2.92], [3.06, 10.74, 0.75], [1.78, 1.86, 10.57]]}}, "density": {"method": "The volume that VASP's r²SCAN+rVV10 gave after the learned potential's quench.", "known_error": "It was 4% from the measured density (root mean square) in 45 oxide glasses and dense films.", "g_per_cm3": 5.24}, "thermal_conductivity": {"method": "Calculated by the harmonic theory of Allen and Feldman, in r²SCAN+rVV10 without spin, by our plane-wave PAW DFT code. That relaxed the cell's atoms again at its volume, to 0.003 eV/Å, and found its force constants by perturbation theory, at 500 eV and Γ. They were interpolated to 4×4×4 wavevectors, with the long-ranged forces of the Born charges. A mode's diffusivity sums its couplings to the others by the heat flux, and we gave that sum's delta function a Gaussian's standard deviation of 0.99 meV, which is four spacings of the lower half of the modes. The modes have Bose–Einstein statistics, and the structure is frozen at every temperature. Anharmonicity, the long free paths of sound waves, any electrons' heat and a film's interfaces are left out.", "known_error": "It usually reads low, and it failed its check on films. For about 55 bulk oxide glasses at room temperature, it gave a median 0.8 of the measured value, and 0.65 to 1.1 for eight in ten. About a quarter of those were measured as diffusivities, which we multiplied by our own heat capacities. For 19 oxide and nitride films the median was 0.8 too, but that range was 0.5 to 1.6, and it predicted the changes between one laboratory's films no better than assuming none. In–Zn and In–Ga–Zn oxides read 0.45 to 0.75, and no oxide of Hf or Zr could be checked. Other temperatures are nearly unchecked, and the cold values can be much lower still, as Si₃N₄'s was at 100 K.", "at_300_k_w_per_m_k": 0.739, "along_x_y_and_z_at_300_k_w_per_m_k": [0.797, 0.681, 0.738], "by_temperature_w_per_m_k": {"100 K": 0.398, "150 K": 0.532, "200 K": 0.626, "250 K": 0.691, "300 K": 0.739, "400 K": 0.798, "500 K": 0.832, "600 K": 0.852}}, "dielectric_response": {"method": "Perturbation theory in r²SCAN+rVV10 by our DFT code, on a shifted 2×2×2 mesh, with the ions' part from the harmonic modes at Γ. One soft mode can dominate that part in a cell.", "known_error": "These weren't themselves checked against measurements. In 356 oxide cells both constants were a median 2% above those of a method in VASP, whose static constant erred by about 25% against measured oxides. That one was 1.6 to 1.8 times too high for five of nine films with much La or Zr, and only 0.4 to 0.6 of the four highest measured constants, those of Nb₂O₅, SrTa₂O₆, LaLuO₃ and a bismuth borate.", "electronic_dielectric_constant": 4.48, "static_dielectric_constant": 27.8, "mean_born_charges_e": {"La": 4.52, "Nb": 5.82, "O": -2.49}}, "run_times": ["r²SCAN+rVV10 relaxation, perturbation theory with a field and Allen–Feldman sums in our DFT code (101 atoms): 635 s on 16 vCPUs (AMD EPYC)."]}